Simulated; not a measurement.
{"formula": "NiPt3", "space_group": "Imm2", "property": "magnetic ground state among collinear orders", "method": {"name": "r²SCAN", "program": "dft", "known_error": "On metals of V to Ni other than oxides and halides in our tests, it told rightly whether a magnet has a net moment or is an antiferromagnet in 82 of 96, made strong magnets' net moments 14% too large on average, and gave moments to 13 of 22 that have no magnetic order. Its competing phases and elements may have used any of our builds. Put on one zero, their energies agreed within 0.13 meV per atom in nine of ten, but about one magnetic run in fifty ended in another state."}, "notes": ["The moments are spins alone, and a site's is that within a sphere whose radius is about 0.4 of its atom's shortest bond.", "A label such as Pt1 counts that element's sites, in the structure's order.", "The values with spin–orbit coupling rest on a further run, with no atom moved and the spins started along c. All the others leave it out.", "Moments that are too large can reverse the polarisation's sign, as they do in iron.", "In our tests r²SCAN made most magnetic metals' net moments too large, a few by over half. A weak moment can be several times too large, and even a large one may not be real."], "caution": "Some of these results are doubtful; see the notes after them.", "values": {"magnetic_order": "ferromagnetic", "kind_of_order_is_decided_in_this_method": true, "net_moment_μB_per_formula_unit": 1.86, "magnetisation_T": 0.37, "site_moments_μB": {"Ni": 1.14, "Pt1": 0.33, "Pt2": 0.24}, "spin_polarisation_at_fermi_level_percent": -28, "with_spin_orbit": {"sizes_of_spin_moments_μB": {"Ni": 1.1, "Pt": 0.24}, "net_spin_moment_μB_per_formula_unit": 1.75}, "without_it_on_the_same_k_points": {"sizes_of_spin_moments_μB": {"Ni": 1.14, "Pt": 0.28}, "net_spin_moment_μB_per_formula_unit": 1.88}, "list_of_orders": [{"order": "parallel spins", "energy_meV_per_magnetic_atom": 0}, {"order": "spins opposed in none of the Ni–Ni pairs at 2.72 Å, none at 4.69 Å and half at 5.29 Å", "energy_meV_per_magnetic_atom": 26}, {"order": "spins opposed in none of the Ni–Ni pairs at 2.72 Å, none at 4.69 Å and all at 5.29 Å", "energy_meV_per_magnetic_atom": 34}, {"order": "spins opposed in half of the Ni–Ni pairs at 2.72 Å, none at 4.69 Å and 1/4 at 5.29 Å", "energy_meV_per_magnetic_atom": 46}, {"order": "spins opposed in all of the Ni–Ni pairs at 2.72 Å, none at 4.69 Å and half at 5.29 Å", "energy_meV_per_magnetic_atom": 84}]}, "structure": {"cell": {"a": 2.719, "b": 9.105, "c": 4.687}, "sites": [["Ni", "2a", 0, 0, 0], ["Pt", "2b", 0, 0.5, 0.0098], ["Pt", "4d", 0, 0.2542, 0.6702]], "relaxed_in": "r²SCAN", "starting_structure": "a calculated one from the Alexandria database"}, "ground_state": {"method": "r²SCAN", "program": "dft", "energy_above_hull_meV_per_atom": 76}, "notes_on_the_results": {"notes": ["By their coarse meshes of k-points, the list's energies can be several meV off.", "The polarisation is averaged over about 0.1 eV, and is negative since it favours the minority spin.", "Another structure of this formula, one built by analogy with a form of CoPt₃, in space group R-3m, lies 73 meV per atom below the crystal.", "This is the lowest state found from 11 collinear starts. The list's distances and energies, per Ni, are from rougher runs with fewer k-points, on the structure relaxed from parallel spins. With the two compared states relaxed and with the full k-points, the best other state of short period (spins opposed in none of the pairs at 2.72 Å, none at 4.69 Å and all at 5.29 Å) lies 30 meV per Ni higher. An order that turns over less often, as with two layers up and two down, or unevenly, as with one spin in four, lies closer to parallel spins, at +26 meV per Ni in the rougher runs, but isn't counted as the best other state. The list leaves out further states, from +51 up."]}}